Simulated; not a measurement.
{"formula": "CaTiF5", "space_group": "P2_1/c", "property": "relaxed structure and formation energy", "method": {"name": "r²SCAN+U (U = 1.4 eV on Ti)", "program": "dft", "known_error": "On oxides and halides with a U in our tests, it missed measured formation enthalpies by 0.03 eV per atom and volumes by 1% on average. Its competing phases and elements may have used any of our builds. Put on one zero, their energies agreed within 0.13 meV per atom in nine of ten, but about one magnetic run in fifty ended in another state."}, "notes": ["A learned potential took the relaxation's first steps, and DFT finished it. No distortion of lower symmetry was looked for, except any that an order of spins or orbitals brings, so the crystal may be unstable against one.", "The hull is built from a list of measured and predicted phases of these elements, in the same method. Most of those were relaxed by a learned potential and then loosely by DFT, which in a few left the potential's cell as it was.", "The energies of the metals with a U, and of O₂, F₂ and Cl₂, each have a shift that is fitted to measured formation enthalpies.", "In our tests on fluorides of Cr and Co, the method favoured the metal's higher valence by about 0.2 eV per metal atom, which bears on the energy above the hull.", "A label such as F1 counts that element's sites, in the structure's order.", "The formation energy is relative to fcc Ca, Ti's fitted energy and F₂'s fitted energy.", "In our tests on five chlorides and bromides, the gap in r²SCAN with a U was up to 1.5 eV too narrow. We have tested no fluoride, whose gap may be several eV too narrow.", "r²SCAN+U can choose the wrong magnetic order, or give one to a crystal that really has none.", "A U can give moments to a compound with one d electron that really has none, as it does the metal SrVO₃, and VO₂, whose ions really pair."], "caution": "Some of these results are doubtful; see the notes after them.", "structure": {"cell": {"a": 5.611, "b": 10.139, "c": 7.669, "beta": 109.6}, "sites": [["Ca", "4e", 0.0307, 0.0197, 0.2563], ["Ti", "4e", 0.395, 0.2464, 0.6005], ["F", "4e", 0.1069, 0.1174, 0.558], ["F", "4e", 0.1416, 0.1128, 0.0008], ["F", "4e", 0.3149, 0.6401, 0.3542], ["F", "4e", 0.3421, 0.1933, 0.3361], ["F", "4e", 0.3749, 0.6043, 0.8068]], "relaxed_in": "r²SCAN+U (U = 1.4 eV on Ti)", "before_relaxation": {"source": "a calculated one from the Alexandria database", "space_group": "P2_1/c", "cell": {"a": 5.615, "b": 10.304, "c": 7.773, "beta": 109.75}, "sites": [["Ca", "4e", 0.0298, 0.019, 0.2553], ["Ti", "4e", 0.3948, 0.2462, 0.5993], ["F", "4e", 0.109, 0.116, 0.5545], ["F", "4e", 0.1432, 0.1115, 0.0046], ["F", "4e", 0.3189, 0.6382, 0.3578], ["F", "4e", 0.3551, 0.2034, 0.3386], ["F", "4e", 0.377, 0.603, 0.8082]]}}, "values": {"formation_energy_eV_per_atom": -3.915, "energy_above_hull_meV_per_atom": 14, "band_gap_eV": 1.97, "gap_is_direct": false, "least_direct_gap_eV": 2.01, "density_g_per_cm3": 2.96, "volume_Å3_per_atom": 14.68, "magnetic_order": "ferromagnetic", "kind_of_order_is_decided_in_this_method": false, "net_moment_μB_per_formula_unit": 1.0, "dimensions_of_bonding": 3, "is_polar": false, "nearest_neighbours_Å": {"Ti–F": 1.91, "Ca–F": 2.21}, "neighbours": {"Ca": "7 F at 2.21 to 2.44 Å", "Ti": "6 F at 1.91 to 2.02 Å [TiF₆ octahedron, angles 80 to 100°]", "F1 and F2": "1 Ti at 1.98 to 2.02 Å and 2 Ca at 2.30 to 2.44 Å", "F3 and F5": "1 Ti at 1.91 to 1.93 Å and 1 Ca at 2.21 to 2.23 Å", "F4": "2 Ti at 2.02 Å (143° apart) and 1 Ca at 2.41 Å"}, "shortest_distances_of_other_pairs_Å": {"Ca–Ti": 3.58, "Ti–Ti": 3.84, "Ca–Ca": 3.85}, "lowest_mixture_of_other_formulas": [{"formula": "TiF3", "space_group": "C2/c", "share_of_atoms": 0.571, "formation_energy_eV_per_atom": -3.682, "structure_is_from": "the Materials Project"}, {"formula": "CaF2", "space_group": "Fm-3m", "share_of_atoms": 0.429, "formation_energy_eV_per_atom": -4.259, "structure_is_from": "the Materials Project"}], "energy_above_that_mixture_meV_per_atom": 14}, "measured": ["Measured on CaTiF5 (C2/c): volume 14.94 Å³/atom (293 K, diffraction)."], "notes_on_the_results": {"notes": ["Through its 7 F, Ca shares edges with 2 Ca and 2 Ti, and corners with 4 Ti. Through its 6 F, Ti shares edges with 2 Ca, and corners with 4 Ca and 2 Ti (Ti–F–Ti 143°).", "Another structure of this formula, a measured one (COD 1545629) in space group C2/c, lies 14 meV per atom below the crystal. That structure has a formation energy of −3.929 eV per atom and 15.0 Å³ per atom, and is listed with 14 atoms in its primitive cell. On its own mesh of k-points, that structure's gap is 2.1 eV in r²SCAN+U (a full calculation may find another magnetic order, and a gap that differs by about 1 eV).", "The magnetic order is undecided, since the lowest states are too close to rank with confidence.", "Occupations of the d shells' natural orbitals, out of 1 for each spin, with U = 1.4 eV on Ti: Ti, majority 0.99, 0.20, 0.16, 0.10, 0.09 and minority 0.18, 0.15, 0.10, 0.08, 0.06.", "The electrons with a U may settle in several states, and this is the lowest that a search found in this cell.", "The band gap is indirect, from the zone-boundary point k = (0.5, 0, 0) to a point near k = (0.17, 0, −0.33). Both edges of the gap belong to the majority spin. The least direct gap within one spin lies at a point near k = (0, 0.11, 0.22). Here k is in the reciprocal axes of the conventional cell."]}, "run_times": {"relaxation_and_ground_state": ["The learned potential PET-MAD, first guess at the structure, which DFT may not use (28 atoms): 13 s on 4 vCPUs (Intel Xeon).", "r²SCAN+U single point, 20 runs (spin-polarised): from 8 s (28 atoms, 32 k-points, light settings) to 81 s (28 atoms, 108 k-points) on 16 vCPUs (AMD EPYC), summing to 7.6 min.", "r²SCAN+U single point, 3 runs (28 atoms, light settings): from 12 s (24 k-points) to 19 s (12 k-points, spin-polarised) on 4 vCPUs (AMD EPYC), summing to 46 s.", "r²SCAN+U search for the lowest filling of the orbitals, 2 runs (28 atoms, 6 k-points, spin-polarised, light settings): 22 s to 7.0 min each on 4 vCPUs (AMD EPYC).", "r²SCAN+U relaxation (28 atoms, 24 k-points, spin-polarised, 6 steps): 23 s on 16 vCPUs (AMD EPYC).", "r²SCAN+U single point with band energies, 2 runs (28 atoms, 108 k-points, spin-polarised): 52 s (bands at 56 k-points) and 54 s (bands at 77 k-points) on 16 vCPUs (AMD EPYC).", "Together these used 3.2 vCPU-hours."]}}